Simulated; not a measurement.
{"formula": "Zr3Ni4Si4", "space_group": "Immm", "property": "orbital make-up of the electronic states", "method": {"name": "r²SCAN, with Löwdin's projections of the states", "program": "our DFT code", "known_error": "In our tests on 61 crystals, our DFT code and VASP agreed within 0.05 eV on a centre and 1 point on a share nine times in ten, but another choice of orbitals often changes a share by 10 to 60% of itself, and typically moves a centre by 0.1 eV, or by 0.3 for an early metal's d and 0.7 for a metal's p."}, "notes": ["Our DFT code projects the states on free atoms' orbitals, made orthogonal by Löwdin's method, and our own script averages over energy, so counts and shares are approximate.", "A shell's centre is the mean energy of the middle 80% of its filled states, over all its element's atoms, and its marks are the means around their 10% and 90% points. Its count includes its share of the bonds, so a formally empty shell has one too.", "Energies are from the Fermi level, and states are counted down to −12 eV, or −17 for Zr 4d and Si 3p. A shell may have gaps between its marks, so its centre is a mean and needn't be a level. Weight in a distant band can pull a mark far out, and the centre too.", "Densities of states are of both spins, and are converged to about 5%, except beside narrow peaks and in dips. Those at the Fermi level are averaged over about 0.1 eV, so beside a steep edge they take in its tail.", "The rest of the states lies in shells that aren't named, such as most elements' outer s, or in no orbital, as between the atoms. Most metals' empty p shells aren't projected on, so their neighbours' counts and shares take in part of that weight."], "values": {"filled_shells": {"Zr 4d": {"electrons_per_atom": 3.2, "centre_eV": -2.9, "lower_mark_eV": -7.1, "upper_mark_eV": -0.7}, "Ni 3d": {"electrons_per_atom": 8.9, "centre_eV": -2.51, "lower_mark_eV": -4.1, "upper_mark_eV": -1.2}, "Si 3p": {"electrons_per_atom": 3.1, "centre_eV": -3.82, "lower_mark_eV": -6.3, "upper_mark_eV": -1.2}}, "states_at_the_fermi_level_per_eV_per_atom": 0.2, "mean_states_per_eV_per_atom_in_ranges_from_the_fermi_level": {"−1.5 to 0 eV": 0.6, "−0.3 to 0 eV": 0.25, "0 to 0.3 eV": 0.46, "0 to 1.5 eV": 0.46}, "shares_at_the_fermi_level_percent": {"Ni 3d": 45, "Zr 4d": 30, "Si 3p": 19, "the rest": 6}, "states_at_the_fermi_level_per_eV_per_atom_of_its_element": {"Zr 4d": 0.22, "Ni 3d": 0.25, "Si 3p": 0.1}}, "structure": {"cell": {"a": 3.857, "b": 6.365, "c": 12.684}, "sites": [["Zr", "2a", 0, 0, 0], ["Zr", "4j", 0.5, 0, 0.3731], ["Ni", "8l", 0, 0.3013, 0.3233], ["Si", "4h", 0, 0.1939, 0.5], ["Si", "4i", 0, 0, 0.2139]], "relaxed_in": "r²SCAN", "starting_structure": "a calculated one from the Alexandria database"}, "ground_state": {"method": "r²SCAN", "program": "our DFT code", "energy_above_hull_meV_per_atom": 0, "magnetic_order": "none"}, "notes_on_the_results": {"notes": ["Within 1.5 eV of the Fermi level the density of states, per eV and atom and averaged over about 0.1 eV, is highest (1.17) at the lower end of that range. Within 1.5 eV of the Fermi level it is lowest (0.14) at −0.10 eV."]}, "run_times": {"this_property": ["Our DFT code, r²SCAN single point with density of states (11 atoms, 10×10×10 k-mesh, 18×18×18 k-mesh for the density of states): 51 s on 16 vCPUs (AMD EPYC)."]}}